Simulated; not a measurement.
{"formula": "Tl2Te3", "space_group": "Immm", "property": "relaxed structure and ground state", "method": {"name": "revPBE+D3", "program": "dft", "in_general": "The crystal is relaxed with density functional theory in a plane-wave PAW code, using revPBE+D3, with spin. That is revPBE, a GGA functional, with the D3(BJ) correction for dispersion forces. DFT starts from a learned potential's guess (PET-MAD or PET-OMat) where that lies near the starting structure, and from the starting structure too where the guess goes far. A few collinear magnetic orders are tried wherever a moment survives, and the relaxation keeps the starting symmetry unless such an order lowers it. All this is at 0 K, for perfectly ordered crystals, without zero-point energy, spin–orbit coupling or a Hubbard U."}, "caution": "Some of these results are doubtful; see the notes after them.", "structure": {"cell": {"a": 4.275, "b": 8.173, "c": 10.291}, "sites": [["Tl", "4i", 0, 0, 0.2885], ["Te", "2b", 0, 0.5, 0.5], ["Te", "4g", 0, 0.2653, 0]], "relaxed_in": "revPBE+D3", "starting_structure": "a calculated one from the Materials Project", "before_relaxation": {"space_group": "Cc", "cell": {"a": 12.097, "b": 6.817, "c": 10.457, "beta": 122.33}, "sites": [["Tl", "4a", 0, 0.005, 0], ["Tl", "4a", 0.0784, 0.4161, 0.7489], ["Te", "4a", 0.2714, 0.2302, 0.5261], ["Te", "4a", 0.2907, 0.3603, 0.1401], ["Te", "4a", 0.3293, 0.0441, 0.7971]]}}, "values": {"volume_Å3_per_atom": 35.96, "density_g_per_cm3": 7.31, "formation_energy_eV_per_atom": -0.176, "band_gap_eV": 0.0, "magnetic_order": "none"}, "notes_on_the_results": {"notes": ["Relaxed Tl₂Te₃: space group Immm, 5 atoms in the primitive cell, 35.96 Å³ per atom, 7.31 g/cm³", "The crystal began in space group Cc with 10 atoms in the primitive cell, and ended within 0.03 Å of this higher symmetry.", "Neighbours: Tl has 8 Te (4 at 3.60, 2 at 3.66 and 2 at 3.68 Å). Te1 has 4 Te at 3.05 Å and 4 Tl at 3.66 Å. Te2 has 2 Te at 3.05 Å (89° apart) and 6 Tl (4 at 3.60 and 2 at 3.68 Å).", "DFT ends in this structure both from the starting structure and from a learned potential's guess.", "Formation energy: −0.176 eV per atom, from hcp Tl (space group P6_3/mmc) and trigonal Te (space group P3_121).", "D3's coefficients for Tl aren't steady in this crystal. As its lengths go from 85% to 102%, their change moves D3's energy by 96 meV per atom, by the program s-dftd3. In our tests of HSE06+D3, crystals in which it moved by over 8 meV per atom typically came out 2% larger in volume than in r²SCAN+rVV10, and others 3% smaller. So this cell and its energy may be false.", "Magnetism: no moments survive from a start with parallel spins.", "Band gap (revPBE+D3): none, or under 0.05 eV, as the valence and conduction bands touch or nearly do. The density of states at the Fermi level, averaged over about 0.1 eV, is 0.03 per eV per atom."], "on_the_method": {"caveats": ["D3's coefficients for Tl aren't steady in this crystal. As its lengths go from 85% to 102%, their change moves D3's energy by 96 meV per atom, by the program s-dftd3. In our tests of HSE06+D3, crystals in which it moved by over 8 meV per atom typically came out 2% larger in volume than in r²SCAN+rVV10, and others 3% smaller. So this cell and its energy may be false.", "D3's coefficients change steeply with this crystal's size, which may have given it a false cell, energy, modulus or magnetic order."]}}, "run_times": {"this_calculation": ["revPBE+D3 single point, 7 runs: from 3 s (5 atoms, 72 k-points, light settings) to 17 s (10 atoms, 100 k-points, spin-polarised, light settings) on 4 vCPUs (AMD EPYC), summing to 66 s.", "revPBE+D3 relaxation, 5 runs: from 7 s (5 atoms, 135 k-points, 5 steps) to 72 s (10 atoms, 63 k-points, 19 steps) on 4 vCPUs (AMD EPYC), summing to 2.6 min.", "revPBE+D3 relaxation, 3 runs: from 16 s (10 atoms, 245 k-points, 2 steps) to 18 s (5 atoms, 540 k-points, 5 steps) on 16 vCPUs, summing to 52 s.", "revPBE+D3 single point with band energies, 3 runs (5 atoms, 135 k-points): from 4 s (bands at 31 k-points) to 6 s (bands at 115 k-points) on 4 vCPUs (AMD EPYC), summing to 14 s.", "revPBE+D3 single point with band energies (5 atoms, 135 k-points, bands at 701 k-points): 7 s on 16 vCPUs (AMD EPYC).", "s-dftd3, D3 dispersion energies at several volumes (5 atoms): 1 s on 4 vCPUs (Intel Xeon).", "Together these used 31 vCPU-minutes."]}}